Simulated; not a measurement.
{"formula": "Bi2ZnTiO6", "space_group": "Amm2", "property": "orbital make-up of the electronic states", "method": {"name": "r²SCAN, with Löwdin's projections of the states", "program": "our DFT code", "known_error": "In our tests on 61 crystals, our DFT code and VASP agreed within 0.05 eV on a centre and 1 point on a share nine times in ten, but another choice of orbitals often changes a share by 10 to 60% of itself, and typically moves a centre by 0.1 eV, or by 0.3 for an early metal's d and 0.7 for a metal's p."}, "notes": ["Our DFT code projects the states on free atoms' orbitals, made orthogonal by Löwdin's method, and our own script averages over energy, so counts and shares are approximate.", "A shell's centre is the mean energy of the middle 80% of its filled states, over all its element's atoms, and its marks are the means around their 10% and 90% points. Its count includes its share of the bonds, so a formally empty shell has one too.", "What a shell has below the lowest energy that is counted, as in the 2s bands of N, O and F, is left out, so its count can be short.", "In our tests against measurement (in arXiv:1505.05245 and arXiv:2007.11150), r²SCAN put the d states of Zn and Cd 1.6 to 3.2 eV too high.", "Energies are from the valence-band top, and states are counted down to −12 eV, or −17 for Bi 6s and Zn 3d. A shell may have gaps between its marks, so its centre is a mean and needn't be a level. Weight in a distant band can pull a mark far out, and the centre too.", "The shares of the highest filled and the lowest empty state are means over any states that are degenerate with them. Those within 0.3 eV can differ, since a flatter band nearby can outweigh that state.", "The rest of the states lies in shells that aren't named, such as most elements' outer s, or in no orbital, as between the atoms. Most metals' empty p shells aren't projected on, so their neighbours' counts and shares take in part of that weight.", "These states are calculated without spin–orbit coupling, which would split Bi 6p.", "The remaining notes are on the crystal's structure and ground state.", "With spin–orbit coupling a gap in r²SCAN is usually too narrow, so it needn't be nearer the real one than the gap without."], "structure": {"cell": {"a": 7.435, "b": 5.894, "c": 6.342}, "sites": [["Bi", "4c", 0.2314, 0, 0], ["Zn", "2a", 0, 0, 0.426], ["Ti", "2b", 0.5, 0, 0.4308], ["O", "4c", 0.2588, 0, 0.3328], ["O", "4d", 0, 0.2211, 0.0871], ["O", "4e", 0.5, 0.2475, 0.5985]], "relaxed_in": "r²SCAN", "starting_structure": "a calculated one from the Materials Project"}, "values": {"filled_shells": {"Bi 6s": {"electrons_per_atom": 1.7, "centre_eV": -8.09, "lower_mark_eV": -9.5, "upper_mark_eV": -1.2}, "Bi 6p": {"electrons_per_atom": 1.4, "centre_eV": -3.19, "lower_mark_eV": -5.0, "upper_mark_eV": -0.9}, "Zn 3d": {"electrons_per_atom": 9.9, "centre_eV": -4.06, "lower_mark_eV": -5.0, "upper_mark_eV": -1.6}, "Ti 3d": {"electrons_per_atom": 2.0, "centre_eV": -2.78, "lower_mark_eV": -4.7, "upper_mark_eV": -1.1}, "O 2p": {"electrons_per_atom": 5.0, "centre_eV": -2.27, "lower_mark_eV": -4.9, "upper_mark_eV": -0.4}}, "shares_within_0.3_eV_of_the_valence_band_top_percent": {"O 2p": 77, "Zn 3d": 12, "Bi 6s": 4, "Bi 6p": 3, "Ti 3d": 1, "the rest": 2}, "shares_within_0.3_eV_of_the_conduction_band_bottom_percent": {"Bi 6p": 67, "O 2p": 12, "Ti 3d": 3, "Bi 6s": 1, "the rest": 17}, "shares_of_the_highest_filled_state_percent": {"O 2p": 77, "Zn 3d": 14, "Bi 6s": 4, "Bi 6p": 2, "the rest": 2}, "shares_of_the_lowest_empty_state_percent": {"Bi 6p": 69, "O 2p": 11, "Ti 3d": 2, "the rest": 18}}, "ground_state": {"method": "r²SCAN", "program": "our DFT code", "energy_above_hull_meV_per_atom": 53, "magnetic_order": "none"}, "notes_on_the_results": {"notes": ["The remaining notes are on the crystal's structure and ground state.", "Another structure of this formula, one from the Materials Project in space group Cm, lies 18 meV per atom below the crystal.", "Without spin–orbit coupling, a wide gap in r²SCAN of an oxide of Bi is typically within about 10% of the measured edge of absorption."]}, "run_times": {"this_property": ["Our DFT code, r²SCAN single point with density of states (10 atoms, 144 k-points, 1,352-point k-mesh for the density of states): 24 s on 16 vCPUs (AMD EPYC)."]}}